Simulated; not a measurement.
{"formula": "ScCl3", "space_group": "R-3", "property": "relaxed structure and ground state", "method": {"name": "LDA", "program": "dft", "in_general": "The crystal is relaxed with density functional theory in a plane-wave PAW code, using LDA, the local density approximation, with spin. DFT starts from a learned potential's guess (PET-MAD or PET-OMat) where that lies near the starting structure, and from the starting structure too where the guess goes far. A few collinear magnetic orders are tried wherever a moment survives, and the relaxation keeps the starting symmetry unless such an order lowers it. All this is at 0 K, for perfectly ordered crystals, without zero-point energy, spin–orbit coupling, a Hubbard U or long-range dispersion forces.", "caveats": ["Its PAW files were made for PBE, and in tests two programs' LDA formation energies typically differed by 0.01 eV per atom, and by 0.02 in oxides."]}, "structure": {"cell": {"a": 6.222, "c": 17.026}, "sites": [["Sc", "6c", 0, 0, 0.1665], ["Cl", "18f", -0.0006, 0.3548, 0.5822]], "relaxed_in": "LDA", "starting_structure": "a measured one from the Crystallography Open Database", "before_relaxation": {"space_group": "R-3", "cell": {"a": 6.378, "c": 17.79}, "sites": [["Sc", "6c", 0, 0, 0.1667], ["Cl", "18f", 0.001, 0.3457, 0.5791]]}}, "values": {"volume_Å3_per_atom": 23.79, "density_g_per_cm3": 2.64, "formation_energy_eV_per_atom": -2.359, "band_gap_eV": 3.46, "least_direct_gap_eV": 3.71, "magnetic_order": "none"}, "measured": ["Measured at 293 K: a = 6.378 Å and c = 17.790 Å (Acta Chemica Scandinavica, 1994; COD 1558410). The relaxed volume is 8.9% smaller. In the measured cell, the relaxed fractional coordinates put every atom within 0.09 Å of its measured place."], "notes_on_the_results": {"notes": ["Relaxed ScCl₃: space group R-3, 8 atoms in the primitive cell, 23.79 Å³ per atom, 2.64 g/cm³", "Neighbours: Sc has 6 Cl at 2.45 Å [ScCl₆ octahedron, angles 86 to 93°]. Cl has 2 Sc at 2.45 Å (94° apart). The shortest Sc–Sc distance is 3.59 Å.", "The strongest bonds, judged by their lengths, form layers, and the shortest contact between those is Cl–Cl at 3.51 Å.", "Formation energy: −2.359 eV per atom, from hcp Sc (space group P6_3/mmc) and Cl₂ molecules.", "Magnetism: no moments survive from a start with parallel spins.", "Band gap (LDA): 3.46 eV, indirect, from Γ to a point near k = (0.5, −0.04, 0.07). The least direct gap is 3.71 eV, at a point near k = (0.37, −0.06, 0.14). Here k is in the reciprocal axes of the conventional cell."]}, "run_times": {"this_calculation": ["LDA single point (8 atoms, 4×4×4 k-mesh, spin-polarised): 7 s on 4 vCPUs (AMD EPYC).", "LDA relaxation, 2 runs (8 atoms): 8 s (6×6×6 k-mesh, 2 steps) and 19 s (4×4×4 k-mesh, 7 steps) on 4 vCPUs.", "LDA single point with band energies, 3 runs (8 atoms, 4×4×4 k-mesh): from 5 s (bands at 15 k-points) to 7 s (bands at 56 k-points) on 4 vCPUs (AMD EPYC), summing to 18 s.", "Together these used 3.5 vCPU-minutes."]}}